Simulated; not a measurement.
{"formula": "Ba2PdSb2", "space_group": "C2/m", "property": "Bader charges", "method": {"name": "r²SCAN+rVV10, with Bader's analysis of the density", "program": "our DFT code", "known_error": "In our tests on over 100 crystals, our DFT code's and VASP's mean charges of an element differed by 0.01 e in the median, and by about 0.3 e at most, in perchlorates, where our DFT code's match a calculation with all the electrons."}, "notes": ["Sites are numbered by element in the order of the structure's list, and are given only where an element's atoms differ by 0.05 e or more.", "A Bader charge is not an oxidation state: in a salt it's usually smaller, and in an alloy it also counts how the atoms share the space.", "Our own script averages the atoms' charges, and gives any maximum of the density on a bond between two like atoms of a non-metal or metalloid to those atoms.", "Electrons between the atoms, as in an electride, count as an atom's unless the density has a maximum there.", "The values leave out spin–orbit coupling."], "structure": {"cell": {"a": 12.696, "b": 4.523, "c": 12.416, "beta": 110.1}, "sites": [["Ba", "4i", 0.0806, 0, 0.3983], ["Ba", "4i", 0.3062, 0, 0.8627], ["Pd", "4i", 0.4247, 0, 0.187], ["Sb", "4i", 0.0439, 0, 0.9066], ["Sb", "4i", 0.3427, 0, 0.3557]], "relaxed_in": "r²SCAN+rVV10", "starting_structure": "a calculated one from the Alexandria database"}, "values": {"mean_charges_e": {"Ba": 1.29, "Pd": -0.74, "Sb": -0.92}, "charges_of_unlike_sites_e": {"Sb1": -0.58, "Sb2": -1.26}, "mean_basin_volumes_Å3": {"Ba": 29.4, "Pd": 27.3, "Sb": 40.7}}, "ground_state": {"method": "r²SCAN+rVV10", "program": "our DFT code", "energy_above_hull_meV_per_atom": 41, "magnetic_order": "none"}, "run_times": {"this_property": ["Our DFT code, r²SCAN+rVV10 single point with Bader charges (10 atoms, 288 k-points): 21 s on 16 vCPUs (AMD EPYC)."]}}